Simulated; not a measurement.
{"material": "amorphous Al₀.₅Hf₀.₅O₁.₀₇N₀.₄₆ on Si", "family": "amorphous insulators on silicon, germanium and other cubic channels", "design": {"channel": "Si", "host": "Hf", "guest": "Al", "share": 0.5, "nitrogen": 0.3}, "what": "one periodic stack of amorphous Al₀.₅Hf₀.₅O₁.₀₇N₀.₄₆ and Si(001), with two interfaces", "formula": "Al25Hf25N27O63Si88", "method": "A stack is periodic, with two abrupt interfaces on Si(001), and has no native oxide, interlayer, hydrogen or fixed charge. The insulator has just enough extra anions to take the electrons of the faces' cut bonds. The insulator was melted and quenched between the faces by the learned potential PET-MAD, with every mass set to 25 u, under restraints that keep the channel whole, its back bonds free of anions, the anions apart and the film unpolarised. Then r²SCAN relaxed it for up to about eight steps at one k-point, with the channel's inner planes held, and lined up the two sides by the potentials at their atoms. The insulator's edges are medians over 6 cells of the glass alone, which PET-MAD quenched and r²SCAN relaxed. They are from PBE0 with 1/ε∞ of exact exchange, in one snapshot of PET-MAD's zero-point and 300 K vibrations. The channel's edges are HSE06's at r²SCAN's lattice, with the valence edge raised as spin–orbit coupling raises r²SCAN's. The code is our DFT code, but for the channel's lattice and spin–orbit shift and the glass's ε∞, which are VASP's.", "check_against_measurements": {"summary": "This method failed its check, against internal photoemission from one group on 12 channels and photoemission from seven groups on silicon. Between channels, a change in the insulator's conduction edge over the channel's valence edge was 0.68 eV off (root mean square), where 0.5 was allowed and predicting no change gives 0.70. A change of insulator was 0.69 eV off for electrons, against 0.64, and 0.87 for holes, against 0.92. Without silica, both were about twice as far off as predicting no change. Against internal photoemission, the conduction edges of insulators other than silica lay 0.5 eV too low on silicon, on average, and 0.5 eV too high on germanium. Barriers for holes were 0.7 eV too high on average, and Al₂O₃'s and HfO₂'s on silicon 0.9 to 2.3 eV too high. Nine of the alloy channels weren't compared, SiGe among them. The channel's gap, which the barrier for electrons subtracts, is unchecked, as are the density, the permittivity and the bonds.", "properties": {}}, "caveats": ["The potential feels no long-range field, and it sets where the ions near the interface end up, and so the interface's dipole. Melting eight pairs again in r²SCAN moved their mean barriers by up to 0.7 eV, and the standard errors leave that out.", "A stack has a gap if r²SCAN gives it over 0.3 eV at its one k-point. The others are averaged in, and the mean is unsound if they are the majority.", "By our own rule, a cell is partly crystallised if its cations' strongest Bragg peak is over half a perfect crystal's. Glassy ones have 0.15 to 0.4 of it, and some lie between.", "The hybrid's gaps of these glasses can miss those of real films by about 2 eV either way. Silica's is 9.9 eV against a measured 8.9 (Afanas'ev and Stesmans, 2000)."], "against_photoemission": "This very pair wasn't compared. In the check's Al₂Hf₂O₇ on Si, the insulator's conduction edge over the channel's valence edge is 0.76 eV below one group's measured value, and the barrier for holes is 1.77 eV above one group's measured value. Nitrogen moves the valence edge, and this design may miss by another amount.", "this_stack": {"electron_barrier_ev": 1.337, "hole_barrier_ev": 2.321, "r2scan_gap_at_one_k_point_ev": 0.628}, "mean_of_all_stacks": {"electron_barrier_ev": 1.08, "hole_barrier_ev": 2.577, "percent_with_a_gap": 100.0}, "partly_crystallised": false, "strongest_bragg_peak_of_the_cations": 0.385, "mean_atom_of_the_channel_faces": {"bonds_to_insulator_anions": 1.812, "bonds_to_insulator_cations": 0.125, "bonds_along_the_face": 0.125, "share_with_under_four_bonds": 0.125}, "largest_force_left_ev_angstrom": 0.062, "quench_ps": 13.8, "structure_from_learned_potential": {"lattice_angstrom": [[10.88, 0.0, 0.0], [0.0, 10.88, 0.0], [0.0, 0.0, 30.682]], "sites_fractional": [["Si", 0.999, 0.0339, 0.45], ["Si", 0.2212, 0.2294, 0.4491], ["Si", 0.9828, 0.483, 0.4482], ["Si", 0.2943, 0.8013, 0.4548], ["Si", 0.489, 0.997, 0.4296], ["Si", 0.6938, 0.1978, 0.4501], ["Si", 0.5454, 0.5368, 0.4386], ["Si", 0.7291, 0.7326, 0.4437], ["Si", 0.1262, 0.3792, 0.403], ["Si", 0.3567, 0.1307, 0.3964], ["Si", 0.1227, 0.8809, 0.409], ["Si", 0.3793, 0.6403, 0.4053], ["Si", 0.6221, 0.3637, 0.4041], ["Si", 0.8598, 0.1275, 0.4014], ["Si", 0.6266, 0.8682, 0.3951], ["Si", 0.8751, 0.6236, 0.4012], ["Si", 0.9971, 0.2528, 0.3573], ["Si", 0.2393, 0.9952, 0.3555], ["Si", 0.0033, 0.7517, 0.3587], ["Si", 0.2541, 0.5042, 0.3588], ["Si", 0.4948, 0.2513, 0.3555], ["Si", 0.7521, 0.9983, 0.3539], ["Si", 0.4987, 0.7473, 0.3533], ["Si", 0.7497, 0.4959, 0.3572], ["Si", 0.125, 0.125, 0.3103], ["Si", 0.375, 0.375, 0.3103], ["Si", 0.125, 0.625, 0.3103], ["Si", 0.375, 0.875, 0.3103], ["Si", 0.625, 0.125, 0.3103], ["Si", 0.875, 0.375, 0.3103], ["Si", 0.625, 0.625, 0.3103], ["Si", 0.875, 0.875, 0.3103], ["Si", 0.0, 0.0, 0.2659], ["Si", 0.25, 0.25, 0.2659], ["Si", 0.0, 0.5, 0.2659], ["Si", 0.25, 0.75, 0.2659], ["Si", 0.5, 0.0, 0.2659], ["Si", 0.75, 0.25, 0.2659], ["Si", 0.5, 0.5, 0.2659], ["Si", 0.75, 0.75, 0.2659], ["Si", 0.125, 0.375, 0.2216], ["Si", 0.375, 0.125, 0.2216], ["Si", 0.125, 0.875, 0.2216], ["Si", 0.375, 0.625, 0.2216], ["Si", 0.625, 0.375, 0.2216], ["Si", 0.875, 0.125, 0.2216], ["Si", 0.625, 0.875, 0.2216], ["Si", 0.875, 0.625, 0.2216], ["Si", 0.0, 0.25, 0.1773], ["Si", 0.25, 0.0, 0.1773], ["Si", 0.0, 0.75, 0.1773], ["Si", 0.25, 0.5, 0.1773], ["Si", 0.5, 0.25, 0.1773], ["Si", 0.75, 0.0, 0.1773], ["Si", 0.5, 0.75, 0.1773], ["Si", 0.75, 0.5, 0.1773], ["Si", 0.125, 0.125, 0.133], ["Si", 0.375, 0.375, 0.133], ["Si", 0.125, 0.625, 0.133], ["Si", 0.375, 0.875, 0.133], ["Si", 0.625, 0.125, 0.133], ["Si", 0.875, 0.375, 0.133], ["Si", 0.625, 0.625, 0.133], ["Si", 0.875, 0.875, 0.133], ["Si", 0.0077, 0.9992, 0.0883], ["Si", 0.253, 0.2468, 0.0848], ["Si", 0.0106, 0.4891, 0.0877], ["Si", 0.2462, 0.7523, 0.0892], ["Si", 0.5005, 0.999, 0.0847], ["Si", 0.7481, 0.2468, 0.0883], ["Si", 0.4956, 0.5109, 0.0894], ["Si", 0.7477, 0.7482, 0.0908], ["Si", 0.1248, 0.3592, 0.0371], ["Si", 0.3698, 0.1173, 0.0348], ["Si", 0.1355, 0.8794, 0.0418], ["Si", 0.3658, 0.6312, 0.0437], ["Si", 0.6212, 0.3847, 0.0467], ["Si", 0.8738, 0.1146, 0.0458], ["Si", 0.6214, 0.8573, 0.0433], ["Si", 0.889, 0.6344, 0.0511], ["Si", 0.9606, 0.253, 0.9957], ["Si", 0.2641, 0.9789, 0.9877], ["Si", 0.0, 0.7569, 0.003], ["Si", 0.2873, 0.4653, 0.0011], ["Si", 0.4753, 0.34, 0.9922], ["Si", 0.7851, 0.9496, 0.0068], ["Si", 0.467, 0.7707, 0.9941], ["Si", 0.7902, 0.4801, 0.0171], ["Hf", 0.2138, 0.0917, 0.7825], ["N", 0.9502, 0.2086, 0.9398], ["O", 0.6687, 0.7682, 0.7521], ["N", 0.6032, 0.875, 0.9021], ["N", 0.4017, 0.9149, 0.47], ["O", 0.62, 0.9672, 0.5365], ["O", 0.1706, 0.0998, 0.6047], ["Al", 0.6791, 0.655, 0.7084], ["O", 0.0358, 0.1621, 0.7683], ["N", 0.3964, 0.7912, 0.7319], ["Hf", 0.3201, 0.6535, 0.8313], ["N", 0.1605, 0.9556, 0.7386], ["Al", 0.3242, 0.6697, 0.5456], ["O", 0.3359, 0.4076, 0.7184], ["O", 0.7926, 0.7888, 0.4867], ["N", 0.3804, 0.0802, 0.6496], ["Al", 0.6292, 0.6312, 0.6239], ["O", 0.8438, 0.2164, 0.5746], ["N", 0.4048, 0.9089, 0.9735], ["O", 0.324, 0.569, 0.647], ["N", 0.0142, 0.5192, 0.5019], ["Al", 0.9731, 0.3122, 0.7715], ["Al", 0.6978, 0.3501, 0.5936], ["Hf", 0.1731, 0.6831, 0.6435], ["N", 0.8738, 0.012, 0.8822], ["Hf", 0.8051, 0.8439, 0.918], ["Hf", 0.546, 0.0218, 0.9384], ["O", 0.2743, 0.2722, 0.4969], ["Hf", 0.1989, 0.0287, 0.676], ["Hf", 0.9496, 0.9936, 0.7334], ["Al", 0.9126, 0.3806, 0.9274], ["N", 0.0189, 0.4885, 0.899], ["O", 0.3316, 0.3279, 0.613], ["O", 0.6091, 0.2102, 0.5919], ["O", 0.6142, 0.237, 0.7707], ["O", 0.0694, 0.2705, 0.5591], ["O", 0.5197, 0.3995, 0.9426], ["Hf", 0.6021, 0.6908, 0.8651], ["Al", 0.0855, 0.6423, 0.9152], ["Hf", 0.011, 0.6195, 0.7477], ["O", 0.4058, 0.8052, 0.5617], ["Al", 0.9899, 0.858, 0.5768], ["Hf", 0.774, 0.6369, 0.5293], ["Al", 0.5695, 0.8426, 0.5701], ["O", 0.7655, 0.3638, 0.6518], ["O", 0.3912, 0.5309, 0.5535], ["O", 0.0464, 0.434, 0.7401], ["N", 0.8216, 0.5767, 0.739], ["Al", 0.6418, 0.1368, 0.7244], ["O", 0.0117, 0.2983, 0.6527], ["Al", 0.2325, 0.8055, 0.7424], ["Al", 0.5132, 0.9364, 0.8559], ["O", 0.3841, 0.5599, 0.7776], ["Al", 0.8064, 0.1183, 0.9244], ["N", 0.3876, 0.0858, 0.555], ["N", 0.2674, 0.8547, 0.6479], ["O", 0.2502, 0.1716, 0.7163], ["O", 0.9541, 0.3808, 0.8223], ["O", 0.9176, 0.9312, 0.796], ["Al", 0.9116, 0.7215, 0.6658], ["Hf", 0.8677, 0.5784, 0.865], ["Al", 0.0818, 0.652, 0.5278], ["O", 0.2354, 0.7143, 0.4976], ["N", 0.9607, 0.7475, 0.8914], ["O", 0.2109, 0.4693, 0.8221], ["O", 0.5516, 0.3266, 0.8517], ["N", 0.6616, 0.7093, 0.5733], ["Hf", 0.9176, 0.4162, 0.6854], ["O", 0.662, 0.1911, 0.9178], ["Al", 0.6179, 0.397, 0.6739], ["N", 0.9481, 0.6679, 0.8079], ["O", 0.5559, 0.2489, 0.6884], ["O", 0.1104, 0.1314, 0.4625], ["Hf", 0.9074, 0.3529, 0.5244], ["O", 0.181, 0.031, 0.946], ["Al", 0.306, 0.4127, 0.7772], ["O", 0.4586, 0.1859, 0.9927], ["O", 0.7765, 0.4135, 0.8983], ["Hf", 0.4967, 0.1849, 0.8182], ["Hf", 0.075, 0.0922, 0.8951], ["Al", 0.6319, 0.3401, 0.8999], ["O", 0.1859, 0.7467, 0.7941], ["N", 0.8772, 0.3885, 0.9871], ["O", 0.7417, 0.6603, 0.908], ["O", 0.3937, 0.0239, 0.7934], ["O", 0.1348, 0.8949, 0.5558], ["O", 0.9006, 0.9921, 0.5844], ["Hf", 0.519, 0.8786, 0.7694], ["Hf", 0.7872, 0.0637, 0.5367], ["O", 0.8913, 0.3651, 0.4586], ["Hf", 0.3692, 0.2565, 0.6774], ["O", 0.0148, 0.0513, 0.6702], ["O", 0.4621, 0.0755, 0.8794], ["O", 0.1807, 0.65, 0.5759], ["O", 0.9463, 0.7254, 0.5477], ["Al", 0.4991, 0.1003, 0.6036], ["N", 0.5893, 0.503, 0.7209], ["N", 0.5378, 0.7077, 0.669], ["O", 0.1943, 0.7014, 0.8769], ["O", 0.1304, 0.2439, 0.8699], ["O", 0.0115, 0.7912, 0.629], ["O", 0.7447, 0.8031, 0.8349], ["O", 0.0031, 0.5827, 0.6692], ["N", 0.7805, 0.4552, 0.5546], ["O", 0.8348, 0.3276, 0.7403], ["O", 0.6287, 0.0101, 0.8176], ["Al", 0.0919, 0.3958, 0.8537], ["O", 0.1379, 0.9962, 0.8402], ["O", 0.0823, 0.6736, 0.9707], ["O", 0.2821, 0.5116, 0.9494], ["O", 0.5517, 0.9428, 0.6159], ["O", 0.7659, 0.6613, 0.6573], ["O", 0.5504, 0.9975, 0.7172], ["O", 0.7894, 0.0708, 0.7246], ["O", 0.5017, 0.6676, 0.9571], ["Al", 0.4306, 0.5432, 0.9312], ["Hf", 0.458, 0.8835, 0.6714], ["Hf", 0.4124, 0.5951, 0.7094], ["N", 0.4632, 0.7924, 0.829], ["Al", 0.789, 0.9621, 0.8306], ["Al", 0.4072, 0.4776, 0.6059], ["Hf", 0.9916, 0.1608, 0.6113], ["O", 0.4486, 0.5789, 0.8762], ["N", 0.7019, 0.5676, 0.8217], ["Al", 0.4838, 0.029, 0.5089], ["Hf", 0.253, 0.2351, 0.5598], ["O", 0.3339, 0.2576, 0.7954], ["N", 0.5694, 0.4656, 0.6222], ["O", 0.7585, 0.2176, 0.4992], ["Hf", 0.7027, 0.4398, 0.7703], ["O", 0.941, 0.7986, 0.7161], ["N", 0.5726, 0.0992, 0.4629], ["O", 0.9185, 0.0169, 0.4952], ["N", 0.6458, 0.6134, 0.4696], ["Al", 0.7815, 0.6959, 0.7884], ["N", 0.7266, 0.0077, 0.9604], ["Hf", 0.2828, 0.9425, 0.5848], ["O", 0.1826, 0.6736, 0.7125], ["N", 0.8835, 0.844, 0.9815], ["Hf", 0.0468, 0.8147, 0.8366]]}, "structure_after_r2scan": {"lattice_angstrom": [[10.88, 0.0, 0.0], [0.0, 10.88, 0.0], [0.0, 0.0, 30.682]], "sites_fractional": [["Si", 0.9993, 0.0367, 0.4478], ["Si", 0.2224, 0.2306, 0.447], ["Si", 0.9823, 0.4848, 0.4463], ["Si", 0.2926, 0.804, 0.4529], ["Si", 0.4879, 0.9981, 0.4275], ["Si", 0.693, 0.199, 0.4482], ["Si", 0.5445, 0.5397, 0.437], ["Si", 0.7305, 0.7352, 0.4414], ["Si", 0.1274, 0.3819, 0.4024], ["Si", 0.3561, 0.1316, 0.3948], ["Si", 0.1211, 0.8814, 0.4086], ["Si", 0.3779, 0.6437, 0.404], ["Si", 0.6201, 0.3639, 0.4038], ["Si", 0.8588, 0.1299, 0.4005], ["Si", 0.6267, 0.8705, 0.3941], ["Si", 0.8745, 0.6244, 0.3997], ["Si", 0.9978, 0.2535, 0.3569], ["Si", 0.2384, 0.995, 0.3549], ["Si", 0.0035, 0.7518, 0.3577], ["Si", 0.2548, 0.5051, 0.3577], ["Si", 0.4952, 0.2513, 0.3546], ["Si", 0.753, 0.9995, 0.3532], ["Si", 0.4999, 0.7486, 0.3525], ["Si", 0.7483, 0.4959, 0.3566], ["Si", 0.125, 0.125, 0.3103], ["Si", 0.375, 0.375, 0.3103], ["Si", 0.125, 0.625, 0.3103], ["Si", 0.375, 0.875, 0.3103], ["Si", 0.625, 0.125, 0.3103], ["Si", 0.875, 0.375, 0.3103], ["Si", 0.625, 0.625, 0.3103], ["Si", 0.875, 0.875, 0.3103], ["Si", 0.0, 0.0, 0.2659], ["Si", 0.25, 0.25, 0.2659], ["Si", 0.0, 0.5, 0.2659], ["Si", 0.25, 0.75, 0.2659], ["Si", 0.5, 0.0, 0.2659], ["Si", 0.75, 0.25, 0.2659], ["Si", 0.5, 0.5, 0.2659], ["Si", 0.75, 0.75, 0.2659], ["Si", 0.125, 0.375, 0.2216], ["Si", 0.375, 0.125, 0.2216], ["Si", 0.125, 0.875, 0.2216], ["Si", 0.375, 0.625, 0.2216], ["Si", 0.625, 0.375, 0.2216], ["Si", 0.875, 0.125, 0.2216], ["Si", 0.625, 0.875, 0.2216], ["Si", 0.875, 0.625, 0.2216], ["Si", 0.0, 0.25, 0.1773], ["Si", 0.25, 0.0, 0.1773], ["Si", 0.0, 0.75, 0.1773], ["Si", 0.25, 0.5, 0.1773], ["Si", 0.5, 0.25, 0.1773], ["Si", 0.75, 0.0, 0.1773], ["Si", 0.5, 0.75, 0.1773], ["Si", 0.75, 0.5, 0.1773], ["Si", 0.125, 0.125, 0.133], ["Si", 0.375, 0.375, 0.133], ["Si", 0.125, 0.625, 0.133], ["Si", 0.375, 0.875, 0.133], ["Si", 0.625, 0.125, 0.133], ["Si", 0.875, 0.375, 0.133], ["Si", 0.625, 0.625, 0.133], ["Si", 0.875, 0.875, 0.133], ["Si", 0.0091, 0.9994, 0.088], ["Si", 0.2555, 0.2471, 0.0843], ["Si", 0.0097, 0.489, 0.0871], ["Si", 0.2472, 0.7518, 0.0886], ["Si", 0.5011, 0.9997, 0.0844], ["Si", 0.7501, 0.2451, 0.0881], ["Si", 0.4974, 0.5095, 0.0892], ["Si", 0.748, 0.7486, 0.0905], ["Si", 0.1281, 0.362, 0.0363], ["Si", 0.3727, 0.1186, 0.0342], ["Si", 0.1379, 0.8813, 0.0411], ["Si", 0.3699, 0.6326, 0.0432], ["Si", 0.6237, 0.3827, 0.0465], ["Si", 0.8767, 0.1158, 0.0448], ["Si", 0.6236, 0.86, 0.0424], ["Si", 0.8899, 0.6369, 0.0499], ["Si", 0.9634, 0.2564, 0.9947], ["Si", 0.2692, 0.9809, 0.9867], ["Si", 0.0031, 0.7592, 0.0022], ["Si", 0.2913, 0.4686, 0.0002], ["Si", 0.4794, 0.3409, 0.9912], ["Si", 0.7875, 0.9519, 0.0055], ["Si", 0.4714, 0.7725, 0.9933], ["Si", 0.7934, 0.4795, 0.0173], ["Hf", 0.2168, 0.0971, 0.7816], ["N", 0.956, 0.2125, 0.9384], ["O", 0.6712, 0.7731, 0.7504], ["N", 0.61, 0.8789, 0.9003], ["N", 0.401, 0.9165, 0.4676], ["O", 0.6216, 0.9709, 0.5339], ["O", 0.1736, 0.105, 0.6025], ["Al", 0.684, 0.6613, 0.7065], ["O", 0.04, 0.1693, 0.766], ["N", 0.4007, 0.7975, 0.7297], ["Hf", 0.3246, 0.6575, 0.8303], ["N", 0.1645, 0.962, 0.7367], ["Al", 0.325, 0.6741, 0.5438], ["O", 0.3415, 0.4139, 0.7164], ["O", 0.7956, 0.7908, 0.4841], ["N", 0.384, 0.0868, 0.6473], ["Al", 0.6323, 0.6368, 0.622], ["O", 0.8466, 0.2208, 0.5722], ["N", 0.4087, 0.9096, 0.9722], ["O", 0.3275, 0.5756, 0.645], ["N", 0.0117, 0.5234, 0.4999], ["Al", 0.977, 0.3191, 0.7692], ["Al", 0.6982, 0.3567, 0.592], ["Hf", 0.176, 0.6891, 0.6421], ["N", 0.8793, 0.0165, 0.8808], ["Hf", 0.8103, 0.847, 0.9171], ["Hf", 0.552, 0.0251, 0.9375], ["O", 0.2768, 0.2725, 0.4949], ["Hf", 0.2017, 0.036, 0.6746], ["Hf", 0.9526, 0.9998, 0.7318], ["Al", 0.9169, 0.3844, 0.926], ["N", 0.0235, 0.4923, 0.8974], ["O", 0.3351, 0.333, 0.611], ["O", 0.6119, 0.2156, 0.5905], ["O", 0.6174, 0.2414, 0.7696], ["O", 0.0717, 0.2741, 0.5568], ["O", 0.5244, 0.4008, 0.9416], ["Hf", 0.6059, 0.6964, 0.8648], ["Al", 0.0889, 0.6464, 0.9141], ["Hf", 0.0136, 0.6263, 0.7459], ["O", 0.4072, 0.8093, 0.5591], ["Al", 0.9942, 0.8633, 0.5746], ["Hf", 0.7777, 0.6412, 0.5274], ["Al", 0.5706, 0.8464, 0.5676], ["O", 0.7695, 0.373, 0.6495], ["O", 0.3928, 0.5353, 0.5516], ["O", 0.0493, 0.4406, 0.7374], ["N", 0.8258, 0.5837, 0.737], ["Al", 0.6456, 0.1426, 0.7233], ["O", 0.015, 0.3057, 0.6494], ["Al", 0.237, 0.8115, 0.7415], ["Al", 0.5182, 0.9411, 0.8548], ["O", 0.3878, 0.5658, 0.7756], ["Al", 0.8116, 0.1219, 0.9231], ["N", 0.3902, 0.091, 0.553], ["N", 0.2712, 0.8609, 0.6457], ["O", 0.255, 0.1782, 0.7139], ["O", 0.9592, 0.3888, 0.8198], ["O", 0.9205, 0.9378, 0.794], ["Al", 0.9151, 0.7284, 0.6637], ["Hf", 0.8722, 0.5833, 0.8631], ["Al", 0.0828, 0.6541, 0.5261], ["O", 0.2359, 0.7168, 0.4957], ["N", 0.9655, 0.7514, 0.8897], ["O", 0.2146, 0.4742, 0.8199], ["O", 0.5552, 0.3319, 0.8505], ["N", 0.6632, 0.7128, 0.5707], ["Hf", 0.9228, 0.423, 0.6829], ["O", 0.6672, 0.1939, 0.9159], ["Al", 0.6225, 0.4024, 0.6726], ["N", 0.9529, 0.6756, 0.8059], ["O", 0.5624, 0.2536, 0.687], ["O", 0.1113, 0.1334, 0.4599], ["Hf", 0.9079, 0.3557, 0.5223], ["O", 0.1881, 0.0333, 0.9444], ["Al", 0.3109, 0.4187, 0.7753], ["O", 0.46, 0.1872, 0.9907], ["O", 0.7813, 0.416, 0.8962], ["Hf", 0.4998, 0.1898, 0.8176], ["Hf", 0.0804, 0.0971, 0.8942], ["Al", 0.6364, 0.3426, 0.8987], ["O", 0.1936, 0.7547, 0.7933], ["N", 0.88, 0.3916, 0.9855], ["O", 0.7474, 0.6648, 0.9065], ["O", 0.3962, 0.0293, 0.7916], ["O", 0.1387, 0.9013, 0.5535], ["O", 0.9035, 0.9962, 0.5822], ["Hf", 0.5223, 0.8837, 0.7682], ["Hf", 0.7889, 0.0675, 0.535], ["O", 0.8932, 0.3655, 0.4564], ["Hf", 0.3758, 0.2615, 0.6754], ["O", 0.0184, 0.0582, 0.6683], ["O", 0.4681, 0.08, 0.8782], ["O", 0.182, 0.6538, 0.574], ["O", 0.9493, 0.7309, 0.5456], ["Al", 0.5023, 0.1052, 0.6017], ["N", 0.5953, 0.5095, 0.7189], ["N", 0.542, 0.7137, 0.6671], ["O", 0.197, 0.7034, 0.8752], ["O", 0.1333, 0.2474, 0.8673], ["O", 0.0155, 0.797, 0.6268], ["O", 0.7489, 0.8084, 0.833], ["O", 0.0066, 0.5895, 0.6665], ["N", 0.7807, 0.4594, 0.5521], ["O", 0.8385, 0.3346, 0.7382], ["O", 0.6325, 0.015, 0.8162], ["Al", 0.0961, 0.4007, 0.852], ["O", 0.1405, 0.0017, 0.8384], ["O", 0.086, 0.6786, 0.9693], ["O", 0.2876, 0.5134, 0.9484], ["O", 0.5519, 0.946, 0.6132], ["O", 0.7697, 0.6674, 0.6551], ["O", 0.5542, 0.0038, 0.716], ["O", 0.7933, 0.0779, 0.7221], ["O", 0.5068, 0.6709, 0.9554], ["Al", 0.4361, 0.5455, 0.9302], ["Hf", 0.4627, 0.8897, 0.6701], ["Hf", 0.4173, 0.6018, 0.7075], ["N", 0.4674, 0.7969, 0.8277], ["Al", 0.7934, 0.9671, 0.8295], ["Al", 0.4091, 0.4826, 0.6041], ["Hf", 0.9943, 0.1655, 0.609], ["O", 0.453, 0.5829, 0.8751], ["N", 0.7075, 0.5734, 0.8201], ["Al", 0.4844, 0.0323, 0.5068], ["Hf", 0.2558, 0.2396, 0.5583], ["O", 0.3378, 0.2636, 0.7936], ["N", 0.5712, 0.4709, 0.6208], ["O", 0.7561, 0.2198, 0.4975], ["Hf", 0.7073, 0.4462, 0.7687], ["O", 0.9441, 0.8057, 0.7138], ["N", 0.5713, 0.1009, 0.4601], ["O", 0.9196, 0.0205, 0.4932], ["N", 0.6486, 0.6147, 0.4664], ["Al", 0.7848, 0.7028, 0.787], ["N", 0.7314, 0.0127, 0.9591], ["Hf", 0.2863, 0.9475, 0.5828], ["O", 0.1851, 0.6818, 0.7108], ["N", 0.8859, 0.846, 0.9809], ["Hf", 0.0522, 0.8191, 0.8356]]}, "definitions": "The barrier for holes is the channel's valence edge less the insulator's, and that for electrons is the insulator's conduction edge less the channel's. By our own rule, the glass's valence edge passes over one filled level for every 20 anions, which in oxides usually puts it 0.2 to 0.7 eV under the highest, and with nitrogen can put it further. Its conduction edge passes over up to as many empty levels that are spread over fewer than ten atoms.", "run_times": ["r²SCAN and HSE06 on the channel's crystal in our DFT code (8 atoms): 26 s on 16 vCPUs (Intel Xeon).", "melt, quench and vibrations of the glass with PET-MAD, 6 runs (111 atoms): 2,237 to 5,123 s each on 4 vCPUs (AMD EPYC).", "r²SCAN relaxation of the glass in our DFT code, 6 runs (111 atoms): 168 to 415 s each on 16 vCPUs (AMD EPYC, Intel Xeon).", "levels of the glass in our DFT code, once with HSE06 and twice with dielectric-dependent PBE0, 6 runs (111 atoms): 306 to 1,129 s each on 16 vCPUs (AMD EPYC, Intel Xeon).", "melt and quench of the insulator on the channel with PET-MAD, 10 runs (228 atoms): 511 to 2,838 s each on 16 vCPUs (AMD EPYC, Intel Xeon).", "r²SCAN relaxation of the stack in our DFT code, 10 runs (228 atoms): 135 to 395 s each on 16 vCPUs (AMD EPYC, Intel Xeon)."]}